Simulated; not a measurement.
{"formula": "ZnSnAs2", "space_group": "I-42d", "property": "an insulator's onset of absorption, refractive index and limiting solar efficiency", "method": {"name": "an absorption spectrum, starting from the crystal as relaxed in r²SCAN+rVV10", "program": "dft", "settings": {"gap": "own", "wavelength": 589, "thickness": 500}, "run_in": "r²SCAN+rVV10", "by_quantity": ["optical gap: r²SCAN+rVV10 with independent particles and r²SCAN+rVV10's gap, where absorption reaches 1 per μm", "birefringence: r²SCAN+rVV10 with independent particles and r²SCAN+rVV10's gap, at long wavelengths; in size", "electronic permittivity: r²SCAN+rVV10 with independent particles and r²SCAN+rVV10's gap; a mean over directions", "refractive index: r²SCAN+rVV10 with independent particles and r²SCAN+rVV10's gap, at long wavelengths; a mean over directions"], "in_general": "Direct transitions are summed as independent particles, usually on r²SCAN's bands, and all are moved by one shift, to the chosen method's least direct gap. Excitons, local fields, phonons and spin–orbit coupling are left out. Abbe numbers are typically a quarter too high, and absorption near the edge is often only half the measured. The DFT code gives the shifted dielectric function and the gap's transitions, from few k-points, since it interpolates by k·p theory. Our own scripts work out the absorption, indices, Kane energy and a film's limiting efficiency under NREL's ASTM G173 spectrum."}, "structure": {"cell": {"a": 5.84, "c": 11.715}, "sites": [["Zn", "4a", 0, 0, 0], ["Sn", "4b", 0, 0, 0.5], ["As", "8d", 0.2262, 0.25, 0.125]], "relaxed_in": "r²SCAN+rVV10", "starting_structure": "a measured one from the Crystallography Open Database"}, "values": {"photon_energy_at_which_absorption_reaches_1_per_μm_in_eV": 0.55, "height_of_the_onset_of_absorption_above_the_band_gap_in_eV": 0.17, "Kane_energy_of_the_transition_across_the_least_direct_gap_in_eV": 14.51, "spread_of_the_onset_of_absorption_between_polarisations_in_eV": 0.01, "absorption_coefficient_at_589_nm_in_per_μm": 38.35, "limiting_solar_efficiency_of_a_film_500_nm_thick_in_%": 7.7, "refractive_index_at_589_nm": 4.17, "refractive_index_at_589_nm_if_that_lies_below_the_direct_gap": null, "long-wave_refractive_index_by_independent_particles": 3.75, "electronic_permittivity_by_independent_particles": 14.1, "birefringence_at_589_nm": 0.308, "birefringence_at_589_nm_if_that_lies_below_the_direct_gap": null, "long-wave_birefringence_by_independent_particles": 0.032, "Abbe_number": null}, "notes_on_the_results": {"notes": ["Optical spectrum by independent particles, in the DFT code with r²SCAN+rVV10, without excitons, local fields, phonons or spin–orbit coupling. The least direct gap is the same as in r²SCAN+rVV10, 0.37 eV. That is also its band gap.", "The transition across r²SCAN+rVV10's least direct gap, at Γ, is allowed: its Kane energy 2|p|²/m is 14.51 eV, as a mean over polarisations (15 across c and 14 along c). That is summed over the 3 transitions within about 0.03 eV of the lowest.", "Averaged over polarisations, absorption reaches 1 per μm (10⁴ cm⁻¹) at 0.55 eV, which is 0.17 eV above the band gap of 0.37 eV, and 10 per μm at 1.72 eV. At 589 nm (2.10 eV) it is 38 per μm.", "The polarisations' onsets lie close together: their spread, from where one reaches 1 per μm to where all do, is 0.01 eV.", "Up to 7 eV, the mean ε₂ has peaks of 14 at 2.1 eV and 19 at 4.3 eV.", "With the ions held, the mean permittivity is 14.10 in the static limit, for a long-wave index of 3.75 and a birefringence of 0.032. At 589 nm the mean refractive index is 4.17 (4.27 across c and 3.97 along c), with a birefringence of 0.308. That photon's energy lies above the direct gap, so the index there is the real part of a complex one, and can change fast with the wavelength. The mean index doesn't rise from 656 nm to 486, where it is 4.59 and 3.40, so it has no Abbe number.", "Sunlight (AM1.5G) offers 67.3 mA/cm² above the band gap of 0.37 eV, of which a film 500 nm thick on a mirror, with no reflection at its front, absorbs 62.6. With only the radiative loss of a perfect absorber with that gap, the film's efficiency would be 7.7%."]}, "run_times": {"this_calculation": ["r²SCAN+rVV10 single point with independent-particle optics, 2 runs (8 atoms, 144 k-points): 31 s (1 k-point for the optics, 11 empty bands) and 7.6 min (37 empty bands) on 4 vCPUs (Intel Xeon)."]}}